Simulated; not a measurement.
{"formula": "BaGd2CuO5", "space_group": "Pnma", "property": "the electronic and static permittivities, Born charges and optical vibrations at Γ", "method": {"name": "the dielectric response, starting from the crystal as relaxed in revPBE", "program": "our DFT code", "run_in": "revPBE", "as_run": ["Our DFT code calculated the response to a field and the vibrations at Γ by perturbation theory in revPBE, for the relaxed crystal, in its magnetic order."], "by_quantity": ["birefringence: revPBE, of the electrons alone, at long wavelengths; in size", "refractive index: revPBE, of the electrons alone, at long wavelengths"], "in_general": "Perturbation theory gives the electronic permittivity and, except in most magnets, the Born charges. Where it can't take the ground state's functional, another stands in. Harmonic vibrations give the ions' part. Against measurements, r²SCAN's electronic permittivity was typically 5% off (HSE06's 2%), at worst 31% high or 66% low, and the top frequency 3%. Across 120 crystals, r²SCAN's static permittivity was typically 4% off below 20, and 21% above. Our DFT code gives the electrons' response and force constants. A repeat uses VASP. Our own scripts take slopes where runs give only forces or Berry phases, impose symmetry and sum rules, find the modes, and apply Gonze and Lee's formulas.", "caveats": ["In our tests r²SCAN's ε∞ was 7% above measurement in GaAs, but 29% in Cu₂O, whose band edge has d states."]}, "notes": ["Our DFT code calculated the response to a field and the vibrations at Γ by perturbation theory in revPBE, for the relaxed crystal, in its magnetic order."], "caution": "Some of these results are doubtful; see the notes after them.", "structure": {"cell": {"a": 12.444, "b": 5.798, "c": 7.41}, "sites": [["Ba", "4c", 0.0941, 0.25, 0.0662], ["Gd", "4c", 0.2141, 0.25, 0.6098], ["Gd", "4c", 0.4268, 0.25, 0.8941], ["Cu", "4c", 0.3381, 0.25, 0.2767], ["O", "4c", 0.4032, 0.25, 0.582], ["O", "8d", 0.069, 0.5081, 0.6613], ["O", "8d", 0.2284, 0.0063, 0.3501]], "relaxed_in": "revPBE", "starting_structure": "a calculated one from the Materials Project"}, "values": {"electronic_permittivity": 6.46, "static_permittivity": 28.4, "refractive_index": 2.541, "birefringence": 0.427, "lowest_optical_vibration_at_Γ_in_cm⁻¹": 48, "highest_vibration_at_Γ_without_the_longitudinal_shift_in_cm⁻¹": 542, "highest_vibration_at_Γ_with_the_longitudinal_shift_in_cm⁻¹": 543}, "notes_on_the_results": {"notes": ["Electronic permittivity ε∞, with the ions held: 7.24 along a, 7.00 along b and 5.12 along c, with a mean of 6.46. Well below the gap and above the vibrations, the mean gives a refractive index of 2.541, and the birefringence is 0.427. In revPBE, whose gaps are usually too narrow, the least direct gap is only 0.96 eV, so the index and the figures that follow from it may be too large. In our tests r²SCAN's ε∞ was 7% above measurement in GaAs, but 29% in Cu₂O, whose band edge has d states.", "Born charges in e, as means over directions, with their range over an element's sites: Ba +2.85, Gd +3.83 to +4.26, Cu +1.55, O −2.69 to −2.39.", "Static permittivity, with the ions free and the cell held: 26.1 along a, 29.9 along b and 29.3 along c, with a mean of 28.4. Of the 22.0 that the ions add to the mean, 3.12 comes from the vibration at 69 cm⁻¹ (kinetic energy 76% Ba and 13% Gd), 2.47 from that at 229 cm⁻¹ (44% O, 39% Gd and 15% Cu) and 2.38 from that at 169 cm⁻¹ (60% O, 23% Gd and 17% Cu). The lowest vibration that adds 0.1 or more is at 56 cm⁻¹ (85% Ba and 14% Gd), and adds 0.15. The polar vibrations' mean frequency, weighted by what each adds and taken over inverse squares, is 110 cm⁻¹.", "Optical vibrations at Γ, without the longitudinal shift, run from 48 to 542 cm⁻¹, and number 105. The lowest one's kinetic energy is 79% Ba and 17% Gd, and the highest one's 100% O. With the field that a long polar wave brings, the highest frequency in any direction is 543 cm⁻¹."], "on_the_method": {"caveats": ["In revPBE, whose gaps are usually too narrow, the least direct gap is only 0.96 eV, so the index and the figures that follow from it may be too large."]}}, "run_times": {"this_calculation": ["Our DFT code, revPBE DFPT Γ-point phonons, permittivity and Born charges with their ground state (36 atoms, 48 k-points, 192-point k-mesh for the field's response in a reduced basis, spin-polarised): 2.9 h on 32 vCPUs (AMD EPYC)."]}}